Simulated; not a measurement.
{"formula": "CeHf2MoO8", "space_group": "Cmmm", "property": "electric field gradients and quadrupole couplings", "method": {"name": "r²SCAN+U (U = 1 eV on Ce and 2.7 eV on Mo)", "program": "dft", "known_error": "In our tests on 74 crystals, none a known magnet or with a U, 83 quadrupole couplings lay typically 10% from the measured ones, but small ones can be far off, and in four salts with nearly degenerate d orbitals Fe's Mössbauer splittings were mostly 1.6 to 3 times too large."}, "notes": ["The gradients are for atoms at rest. Vzz is the tensor's principal value of largest size. A coupling is the size of eQVzz/h, for the isotope's tabulated quadrupole moment Q (Stone, IAEA, INDC(NDS)-0833, 2021). A site's number counts its element's sites in the structure's order.", "Spin–orbit coupling is left out, which can move the gradients at and beside Ce and Hf. In our tests it moved some heavy elements' by next to nothing, and Bi's in Bi₂Se₃ by over half.", "The gradients are those of the magnetic state, whose order, uneven filling of the orbitals or slight distortion can give a site a gradient or an asymmetry that the structure's symmetry forbids. Where it makes a site's atoms differ, the largest is given. An NQR line leaves out the hyperfine field of that order, which would split it.", "The remaining notes are on the crystal's structure and ground state.", "The gap in r²SCAN+U may be too narrow, but a U on Mo or W can also open a gap in a crystal that is really a metal.", "r²SCAN+U can choose the wrong magnetic order, or give one to a crystal that really has none."], "caution": "The crystal's structure or ground state is in some doubt; see the notes after the results.", "structure": {"cell": {"a": 6.911, "b": 6.924, "c": 6.557}, "sites": [["Ce", "2a", 0, 0, 0], ["Hf", "4l", 0, 0.5, 0.2564], ["Mo", "2d", 0, 0, 0.5], ["O", "4i", 0, 0.3188, 0], ["O", "4j", 0, 0.2975, 0.5], ["O", "8o", 0.2014, 0, 0.272]], "relaxed_in": "r²SCAN+U (U = 1 eV on Ce and 2.7 eV on Mo)", "starting_structure": "a calculated one from the Alexandria database"}, "values": {"sites": {"Ce": {"Vzz_1e21_V_per_m2": null}, "Hf": {"Vzz_1e21_V_per_m2": 21.5, "asymmetry": 0.05, "isotope": "177Hf", "quadrupole_coupling_size_MHz": 1751, "highest_NQR_line_MHz": 375}, "Mo": {"Vzz_1e21_V_per_m2": -17.6, "asymmetry": 0.14, "isotope": "95Mo", "quadrupole_coupling_size_MHz": 9.39, "highest_NQR_line_MHz": 2.8}, "O1": {"Vzz_1e21_V_per_m2": 1.04, "asymmetry": 0.24, "Vzz_axis": "along c", "isotope": "17O", "quadrupole_coupling_size_MHz": 0.644, "highest_NQR_line_MHz": 0.191}, "O2": {"Vzz_1e21_V_per_m2": 3.98, "asymmetry": 0.45, "Vzz_axis": "along b (towards a neighbouring Mo)", "isotope": "17O", "quadrupole_coupling_size_MHz": 2.47, "highest_NQR_line_MHz": 0.714}, "O3": {"Vzz_1e21_V_per_m2": 3.24, "asymmetry": 0.29, "Vzz_axis": "towards a neighbouring Mo", "isotope": "17O", "quadrupole_coupling_size_MHz": 2.0, "highest_NQR_line_MHz": 0.591}}}, "ground_state": {"method": "r²SCAN+U", "program": "dft", "energy_above_hull_meV_per_atom": 114, "magnetic_order": "antiferromagnetic"}, "notes_on_the_results": {"notes": ["In 10²¹ V/m², Vzz comes out as +19.6 (asymmetry 0.23) at Ce. That isn't given as a value, since the f shell may be partly filled, and this calculation can't be relied on for which of its orbitals are filled.", "By Löwdin's projections, O1's p orbital along the axis of Vzz holds 1.66 electrons, and the two across it 1.65 each on average; O2's p orbital along the axis of Vzz holds 1.61 electrons, and the two across it 1.70 each on average; O3's p orbital along the axis of Vzz holds 1.61 electrons, and the two across it 1.67 each on average. These counts move charge from anions to cations, so they compare only between sites with like neighbours, and to about 0.03 electron. In our tests an imbalance of under 0.2 electron followed the gradient poorly.", "The remaining notes are on the crystal's structure and ground state.", "The electrons with a U may settle in several states, and this is the lowest that a search found in this cell."]}, "run_times": {"this_property": ["r²SCAN+U single point with electric field gradients (24 atoms, 128 k-points, spin-polarised): 35 s on 16 vCPUs (Intel Xeon).", "r²SCAN+U single point (24 atoms, 128 k-points, spin-polarised): 53 s on 16 vCPUs (AMD EPYC).", "Together these used 23 vCPU-minutes."]}}